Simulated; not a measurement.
{"formula": "CaZnF4", "space_group": "I4_1/a", "property": "point defect", "of": {"defect": "Ca vacancy"}, "method": {"name": "HSE06 supercell at one k-point, with the atoms held where r²SCAN left them after a search in PBEsol, and corrected for its size", "program": "VASP 6.6.1, with our DFT code for the band gap and the permittivities, and pydefect 0.10.1 for the correction", "known_error": "This sort of defect wasn't checked systematically, but donors' levels deeper than 0.1 eV were 0.3 eV from measured ones on average, and anion vacancies' 0.5 eV."}, "notes": ["Charges from +2 to −2 were calculated, in a supercell of 60 atoms whose images lie 10.0 Å apart. There, at one mean-value k-point, away from Γ, VASP relaxed 27 defect structures with PBEsol, and then, with r²SCAN, the best at each charge that the defect held. A relaxation stops, often at its first step in the second functional, once it is predicted to gain under 4 meV more in the first or 8 meV in the second, and that gain is counted. One that runs out of steps may have up to 50 meV left. The size correction (after Kumagai and Oba) uses a static permittivity of 10.9 to 13.0 by axis.", "The remaining notes are on the crystal's structure and ground state.", "The gap of a halide in r²SCAN is typically 25 to 35% too narrow, by our tests."], "caution": "Some of these results are doubtful; see the notes after them.", "structure": {"origin_choice": 2, "cell": {"a": 5.256, "c": 10.988}, "sites": [["Ca", "4a", 0, 0.25, 0.125], ["Zn", "4b", 0, 0.25, 0.625], ["F", "16f", 0.1795, 0.0095, 0.2857]], "relaxed_in": "r²SCAN", "starting_structure": "a measured one from the Crystallography Open Database"}, "values": {"stable_charges": null, "transition_levels": null}, "ground_state": {"method": "r²SCAN", "program": "our DFT code", "energy_above_hull_meV_per_atom": 13, "magnetic_order": "none"}, "notes_on_the_results": {"notes": ["VASP then ran HSE06 on five of the defect's structures and on the perfect cell, with the atoms held. Those are the states that were stable in r²SCAN or might become so, and the hybrid hasn't tested any other charge. The valence-band top is the perfect cell's highest level, moved by r²SCAN's step from its k-point to the true top, and the gap of 7.8 eV is HSE06's by our DFT code.", "Its levels in HSE06 aren't settled, since not every run finished soundly.", "Counting from the valence-band top, the study from r²SCAN's energies, in the same gap, has (+1/0) at 0.16 eV; (0/−2) at 1.14 eV.", "These further numbers aren't settled. By HSE06's own states, at 0, −1 and −2, (0/−2) lies 1.00 eV above the valence-band top.", "The remaining notes are on the crystal's structure and ground state.", "Learned potentials relaxed some other structures of this formula and put them higher, and DFT didn't calculate them, so one may still be lower."]}, "run_times": {"this_property": ["Our DFT code, r²SCAN single point (12 atoms, 75 k-points): 7 s on 4 vCPUs (AMD EPYC).", "Our DFT code, HSE06 single point (12 atoms, 32 k-points): 13 s on 16 vCPUs (AMD EPYC).", "Our DFT code, r²SCAN single point with band energies (12 atoms, 128 k-points, bands at 4 k-points): 6 s on 4 vCPUs (AMD EPYC).", "Our DFT code, r²SCAN DFPT Γ-point phonons, permittivity and Born charges with their ground state (12 atoms, 75 k-points, further k-points of its own for the field's response): 14 s on 16 vCPUs (AMD EPYC).", "pydefect, finite-size charge corrections, 22 runs: 2 to 3 s each on 4 vCPUs, summing to 50 s.", "Its runs, timed or not, include those on the perfect crystal, and the semilocal search for the defect's structures."]}}